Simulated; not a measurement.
{"formula": "Fe2ICl6", "space_group": "C2/c", "property": "relaxed structure and formation energy", "method": {"name": "r²SCAN+U+rVV10 (U = 2.5 eV on Fe)", "program": "dft", "known_error": "On oxides and halides with a U in our tests, it missed measured formation enthalpies by 0.03 eV per atom and volumes by 2% on average. Its competing phases and elements may have used any of our builds. Put on one zero, their energies agreed within 0.13 meV per atom in nine of ten, but about one magnetic run in fifty ended in another state."}, "notes": ["The values with spin–orbit coupling rest on a further run, with no atom moved and the spins started along c. All the others leave it out.", "The hull is built from a list of measured and predicted phases of these elements, in the same method. Most of those were relaxed by a learned potential and then loosely by DFT, which in a few left the potential's cell as it was.", "The energies of the metals with a U, and of O₂, F₂ and Cl₂, each have a shift that is fitted to measured formation enthalpies.", "A label such as Cl1 counts that element's sites, in the structure's order.", "The formation energy is relative to Fe's fitted energy, solid I₂ and Cl₂'s fitted energy.", "Our list of phases has no other structure of this formula, so none was compared.", "r²SCAN+U+rVV10 can choose the wrong magnetic order, or give one to a crystal that really has none."], "caution": "Some of these results are doubtful; see the notes after them.", "values": {"formation_energy_eV_per_atom": -0.817, "energy_above_hull_meV_per_atom": 119, "band_gap_eV": 0.0, "states_at_fermi_level_per_eV_per_atom": 0.11, "unenhanced_sommerfeld_coefficient_mJ_per_K2_per_mol_of_atoms": 0.25, "density_g_per_cm3": 2.7, "volume_Å3_per_atom": 30.87, "magnetic_order": "antiferromagnetic", "kind_of_order_is_decided_in_this_method": true, "net_moment_μB_per_formula_unit": 0.0, "formation_energy_with_spin_orbit_eV_per_atom": -0.818, "band_gap_with_spin_orbit_eV": 0.0, "states_at_fermi_level_with_spin_orbit_per_eV_per_atom": 0.14, "dimensions_of_bonding": 1, "is_polar": false, "nearest_neighbours_Å": {"Fe–Cl": 2.14, "I–I": 2.96}, "neighbours": {"Fe": "4 Cl (2 at 2.14, 1 at 2.30 and 1 at 2.32 Å) [FeCl₄ tetrahedron, angles 95 to 117°]", "I": "2 I at 2.96 Å (152° apart)", "Cl1": "1 Fe at 2.14 Å", "Cl2": "2 Fe at 2.30 and 2.32 Å (114° apart)", "Cl3": "1 Fe at 2.14 Å"}, "shortest_distances_of_other_pairs_Å": {"Fe–Fe": 3.88}, "lowest_mixture_of_other_formulas": [{"formula": "FeCl3", "space_group": "R-3", "share_of_atoms": 0.889, "formation_energy_eV_per_atom": -1.054, "structure_is_from": "the Materials Project"}, {"formula": "I2", "share_of_atoms": 0.111}], "energy_above_that_mixture_meV_per_atom": 119}, "structure": {"cell": {"a": 16.84, "b": 12.368, "c": 5.752, "beta": 111.93}, "sites": [["Fe", "8f", 0.1697, 0.105, 0.0755], ["I", "4e", 0, 0.5287, 0.25], ["Cl", "8f", 0.0698, 0.2091, 0.085], ["Cl", "8f", 0.1471, 0.0731, 0.6614], ["Cl", "8f", 0.2015, 0.3496, 0.7021]], "relaxed_in": "r²SCAN+U+rVV10 (U = 2.5 eV on Fe)", "before_relaxation": {"source": "a calculated one from the Alexandria database", "space_group": "C2/c", "cell": {"a": 18.546, "b": 12.893, "c": 5.961, "beta": 108.5}, "sites": [["Fe", "8f", 0.1641, 0.0929, 0.0723], ["I", "4e", 0, 0.5166, 0.25], ["Cl", "8f", 0.0913, 0.2138, 0.1221], ["Cl", "8f", 0.1287, 0.0714, 0.665], ["Cl", "8f", 0.2165, 0.3835, 0.7639]]}}, "notes_on_the_results": {"notes": ["DFT reaches this structure both by itself and after a learned potential has taken the relaxation's first steps. No distortion of lower symmetry was looked for, except any that an order of spins or orbitals brings, so the crystal may be unstable against one.", "The states at the Fermi level are averaged over about 0.1 eV. Its bands overlap so little that this average may be what gives it most of them, so they and the Sommerfeld coefficient are only rough.", "The crystal's relaxation moved far from the starting structure.", "Through its 4 Cl, Fe shares corners with 2 Fe (Fe–Cl–Fe 114°). That count leaves out I.", "The strongest bonds, judged by their lengths, form chains, and the shortest contact between those is Cl–Cl at 3.53 Å.", "Occupations of the d shells' natural orbitals, out of 1 for each spin, with U = 2.5 eV on Fe: Fe, majority 1.00 × 2, 0.99 × 3 and minority 0.28, 0.25, 0.22, 0.17, 0.09.", "The electrons with a U may settle in several states, and this is the lowest that a search found in this cell.", "Any gap is under 0.05 eV, as the valence and conduction bands touch or nearly do. They are at most 0.02 eV apart.", "With spin–orbit coupling it has no gap, as the valence and conduction bands overlap by at least 0.05 eV.", "The crystal comes out as a metal with its U, which suits insulators: a U favours moments, and an order of charges or orbitals that would open a gap can be missed."]}, "run_times": {"relaxation_and_ground_state": ["The learned potential PET-OMat, first guess at the structure, which DFT may not use (18 atoms): 15 s on 4 vCPUs (AMD EPYC).", "r²SCAN+U+rVV10 single point, 27 runs: from 5 s (18 atoms, 36 k-points, light settings) to 36 s (36 atoms, 20 k-points, spin-polarised, light settings) on 16 vCPUs, summing to 7.8 min.", "r²SCAN+U+rVV10 search for the lowest filling of the orbitals, 2 runs (18 atoms, 9 k-points, spin-polarised, light settings): 1.9 to 2.5 min each on 4 vCPUs (Intel Xeon).", "r²SCAN+U+rVV10 search for the lowest filling of the orbitals (36 atoms, 4 k-points, spin-polarised, light settings): 55 s on 16 vCPUs (Intel Xeon).", "r²SCAN+U+rVV10 relaxation, 7 runs (spin-polarised): from 17 s (18 atoms, 36 k-points, 2 steps) to 76 s (36 atoms, 45 k-points, 6 steps) on 16 vCPUs, summing to 6.2 min.", "r²SCAN+U+rVV10 relaxation, 2 runs (36 atoms, spin-polarised): 16 min (45 k-points, 4 steps) and 61 min (20 k-points, 15 steps) on 32 vCPUs (Intel Xeon).", "r²SCAN+U+rVV10 single point (36 atoms, 45 k-points, spin-polarised): 9.9 min on 32 vCPUs (Intel Xeon).", "r²SCAN+U+rVV10 single point with band energies, 2 runs (36 atoms, 45 k-points, spin-polarised): 2.6 min (bands at 39 k-points) and 3.1 min (bands at 71 k-points) on 16 vCPUs.", "r²SCAN+U+rVV10 single point with density of states (36 atoms, 20 k-points, 160-point k-mesh for the density of states, spin-polarised): 2.8 min on 16 vCPUs (Intel Xeon).", "r²SCAN+U+rVV10+SOC single point with density of states (36 atoms, 20 k-points, 160-point k-mesh for the density of states): 5.5 min on 16 vCPUs (Intel Xeon).", "r²SCAN+U+rVV10+SOC single point with band energies (36 atoms, 20 k-points, bands at 11 k-points): 3.6 min on 16 vCPUs (Intel Xeon).", "Together these used 55 vCPU-hours."]}}